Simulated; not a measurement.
{"formula": "K3TaTeSe3", "space_group": "R3m", "property": "spin–orbit splittings at the band edges", "method": {"name": "r²SCAN with spin–orbit coupling", "program": "dft", "known_error": "In our tests on 11 semiconductors with no atom heavier than tellurium, r²SCAN's split-off energies were typically 5% under the measured ones (in Carrier and Wei, arXiv:cond-mat/0403409), while its gaps are usually too narrow, and its spin splittings have had only one test against measurement (Sakano et al., arXiv:1205.3005)."}, "notes": ["The bands, and so the gap, were made self-consistent with spin–orbit coupling, with no atom moved.", "Coordinates of k are in the reciprocal axes of the conventional cell.", "The remaining notes are on the crystal's structure and ground state.", "The gap in r²SCAN+rVV10 is typically 20 to 30% too narrow, by our tests.", "With spin–orbit coupling a gap in r²SCAN+rVV10 is usually too narrow, so it needn't be nearer the real one than the gap without."], "values": {"r²SCAN_gap_without_the_coupling_eV": 2.25, "r²SCAN_gap_with_the_coupling_eV": 2.1, "valence_top_at": "zone-boundary point k = (0, 1, 0.5)", "conduction_bottom_at": "zone-boundary point k = (0, 1, 0.5)", "valence_spin_splitting_meV": 0, "valence_spin_splitting_coefficient_α_eV_Å": "under 0.05", "conduction_spin_splitting_meV": 0, "conduction_spin_splitting_coefficient_α_eV_Å": 0.06}, "structure": {"cell": {"a": 10.882, "c": 7.75}, "sites": [["K", "9b", 0.1498, 0.8502, 0], ["Ta", "3a", 0, 0, 0.6227], ["Te", "3a", 0, 0, 0.2773], ["Se", "9b", 0.2146, 0.7854, 0.3972]], "relaxed_in": "r²SCAN+rVV10", "starting_structure": "a calculated one from the Open Quantum Materials Database"}, "ground_state": {"method": "r²SCAN+rVV10", "program": "dft", "energy_above_hull_meV_per_atom": 3, "magnetic_order": "none"}, "notes_on_the_results": {"notes": ["Without the coupling, neither edge is a threefold level that lies clear of the other bands, so no split-off energy is given.", "Spins at the valence edge: the band's two branches lie within 1 meV of each other. Near the zone-boundary point k = (0, 1, 0.5) they have no splitting that is linear in k, or one with a coefficient under 0.05 eV Å. The fit gives about 0.045, which is too small to be resolved here.", "Spins at the conduction edge: the band's two branches lie within 1 meV of each other. Near the zone-boundary point k = (0, 1, 0.5) they part by 2αk, with a linear coefficient α of 0.06 eV Å across [0 0 1] and next to nothing along it. The two branches carry next to no spin. What they have is about 2% of a full spin, and its share on one axis, 50%, doesn't count."]}, "run_times": {"this_property": ["r²SCAN single point, 2 runs (8 atoms): 10 s (54 k-points) and 17 s (175 k-points) on 4 vCPUs (Intel Xeon).", "r²SCAN single point with band energies, 2 runs (8 atoms, 54 k-points): 13 s (bands at 3 k-points) and 16 s (bands at 33 k-points) on 4 vCPUs (Intel Xeon).", "r²SCAN+SOC single point with band energies (8 atoms, 54 k-points, with a search for the band edges over many further k-points): 24 s on 16 vCPUs (AMD EPYC).", "Together these used 10 vCPU-minutes."]}}